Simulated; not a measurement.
{"formula": "SrAg2SiF8", "space_group": "P2/m", "property": "effective masses", "method": {"name": "r²SCAN without spin–orbit coupling or phonons, as the bare bands' conductivity masses, averaged over each edge's carriers at 300 K", "program": "The DFT code and BoltzTraP2 26.3.1", "known_error": "We have no test on bands as narrow as its holes', whose masses depend strongly on the functional, and whose real carriers often hop as small polarons, while in our tests the electrons' masses of 12 semiconductors were 8% off HSE06's."}, "notes": ["A carrier's mass is the harmonic mean over directions.", "The distance to the next band is the least at one k-point, among the states within 0.1 eV of the edge.", "Values are capped at 50 mₑ. A heavier mass is only rough, and the interpolation's noise can make it far too light.", "The remaining notes are on the crystal's structure and ground state.", "r²SCAN puts Cu's and Ag's filled d levels too high, so such a compound's gap is typically 1 to 2 eV too narrow, and can close."], "values": {"electron_mass_mₑ": 0.61, "electron_masses_by_direction_mₑ": {"at 3° from the normal to the ab plane": 0.57, "along b": 0.59, "at 3° from a": 0.7}, "electron_density_of_states_mass_mₑ": 0.61, "effective_density_of_conduction_states_at_300_K_per_cm3": 1.2e+19, "conduction_bottom_at": "Γ", "distance_to_the_next_conduction_band_eV": 2.76, "hole_mass_mₑ": 16, "hole_masses_by_direction_mₑ": {"along b": 7.8, "at 4° from c": 18, "at 4° from the normal to the bc plane": "over 50"}, "hole_density_of_states_mass_mₑ": 14, "effective_density_of_valence_states_at_300_K_per_cm3": 1.4e+21, "valence_top_at": "Γ", "distance_to_the_next_valence_band_eV": 0.23}, "structure": {"cell": {"a": 4.364, "b": 7.034, "c": 5.58, "beta": 95.2}, "sites": [["Ag", "2i", 0, 0.2665, 0], ["Sr", "1g", 0.5, 0, 0.5], ["Si", "1h", 0.5, 0.5, 0.5], ["F", "2m", 0.0046, 0, 0.2576], ["F", "2n", 0.1741, 0.5, 0.3167], ["F", "4o", 0.3669, 0.3245, 0.6744]], "relaxed_in": "r²SCAN", "starting_structure": "a calculated one from the Alexandria database"}, "ground_state": {"method": "r²SCAN", "program": "dft", "energy_above_hull_meV_per_atom": 80, "magnetic_order": "none"}, "notes_on_the_results": {"notes": ["Holes, whose edge lies at Γ: 7.83 mₑ along b, 18.4 at 4° from c and 93 at 4° from the normal to the bc plane, with a harmonic mean of 15.6. Their density-of-states mass, with all bands and valleys, is 14.4 mₑ. At the edge's own wavevector, the next band lies 0.35 eV lower. Among the states within 0.1 eV of the edge, that vertical distance falls to about 0.23 eV."]}, "run_times": {"this_property": ["r²SCAN single point with band energies, 5 runs (12 atoms, 60 k-points): from 5 s (bands at 155 k-points) to 10 s (bands at 320 k-points) on 16 vCPUs (AMD EPYC), summing to 37 s.", "BoltzTraP2, band interpolation and Boltzmann transport (12 atoms, 3 bands, 382 irreducible k-points): 6 s on 4 vCPUs (AMD EPYC).", "Together these used 10 vCPU-minutes."]}}